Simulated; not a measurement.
{"formula": "C3H6KO7P", "space_group": "P2_12_12_1", "property": "refractive index and optical absorption", "method": {"name": "r²SCAN+rVV10 by independent particles, moved to HSE06's gap, without excitons, local fields, phonons or spin–orbit coupling", "program": "dft", "known_error": "In our tests on 54 crystals with direct gaps over 1.2 eV, it missed the refractive index measured below the gap by 3% on average, while Abbe numbers were about a quarter too high, and absorption near the edge was often only half the measured."}, "notes": ["The onsets share the error of HSE06's gap. In our tests on 19 crystals other than halides to which it gave over 6 eV, HSE06 missed the measured gap, mostly an edge of absorption, by 0.65 eV on average, and was usually too narrow.", "The remaining notes are on the crystal's structure and ground state.", "The gap in r²SCAN+rVV10 is typically 20 to 30% too narrow, by our tests."], "structure": {"cell": {"a": 7.17, "b": 7.425, "c": 14.395}, "sites": [["K", "4a", 0.1004, 0.0029, 0.1837], ["H", "4a", 0.0652, 0.7125, 0.7018], ["H", "4a", 0.06, 0.5209, 0.9875], ["H", "4a", 0.1033, 0.0937, 0.3818], ["H", "4a", 0.1303, 0.7781, 0.5533], ["H", "4a", 0.1449, 0.8371, 0.9648], ["H", "4a", 0.2148, 0.4306, 0.5349], ["C", "4a", 0.0755, 0.7171, 0.8355], ["C", "4a", 0.2061, 0.7348, 0.9189], ["C", "4a", 0.2032, 0.5583, 0.9713], ["P", "4a", 0.2345, 0.2185, 0.9177], ["O", "4a", 0.0308, 0.1911, 0.8938], ["O", "4a", 0.0903, 0.1865, 0.6544], ["O", "4a", 0.1082, 0.2243, 0.395], ["O", "4a", 0.1266, 0.8753, 0.3573], ["O", "4a", 0.1581, 0.7332, 0.7542], ["O", "4a", 0.2114, 0.5733, 0.411], ["O", "4a", 0.2471, 0.831, 0.5238]], "relaxed_in": "r²SCAN+rVV10", "starting_structure": "a measured one from the Crystallography Open Database"}, "values": {"refractive_index_at_long_wavelengths": 1.52, "electronic_permittivity": 2.3, "refractive_index_at_589_nm": 1.53, "refractive_index_at_589_nm_by_polarisation": {"along a": 1.56, "along b": 1.5, "along c": 1.53}, "birefringence_at_long_wavelengths": 0.059, "birefringence_at_589_nm": 0.062, "abbe_number": 78, "onset_of_direct_absorption_at_1_per_μm_eV": 6.8, "onset_above_band_gap_eV": 0.09, "onset_of_direct_absorption_at_10_per_μm_eV": 8.21, "direct_absorption_at_589_nm_per_μm": 0, "efficiency_of_an_ideal_solar_cell_0.5_μm_thick_by_direct_absorption_percent": 0.0}, "ground_state": {"method": "r²SCAN+rVV10", "program": "dft", "energy_above_hull_meV_per_atom": 125, "magnetic_order": "none"}, "notes_on_the_results": {"notes": ["Every transition is moved up by 1.39 eV, which makes the least direct gap 6.71 eV, as in HSE06. That is also its band gap.", "The transition across r²SCAN+rVV10's least direct gap, at Γ, is forbidden or nearly so: its Kane energy 2|p|²/m is under 0.01 eV. The first transition at that point whose mean Kane energy is 1 eV or more lies 1.83 eV higher.", "Some polarisation reaches 1 per μm at 6.76 eV, and each has done so by 6.82 eV. But they don't all reach it at once until 7.51 eV. By axis, it is first reached at 6.76 eV along a, 6.79 eV along b and 6.81 eV along c.", "Up to 14 eV, the mean ε₂, smoothed by 0.1 eV, has peaks of 1.8 at 8.6 eV, 2.1 at 11.4 eV, 2.1 at 12.5 eV and 2.2 at 13.1 eV."]}, "run_times": {"this_property": ["HSE06 single point with band energies (72 atoms, 8 k-points, bands at 4 k-points): 39 s on 32 vCPUs (AMD EPYC).", "r²SCAN+rVV10 single point with independent-particle optics (72 atoms, 24 k-points, 328 bands, k·p interpolation between the k-points): 1.7 min on 16 vCPUs (AMD EPYC).", "r²SCAN+rVV10 single point with independent-particle optics (72 atoms, 24 k-points, 1 k-point for the optics, 120 empty bands): 75 s on 16 vCPUs (AMD EPYC).", "Together these used 68 vCPU-minutes."]}}